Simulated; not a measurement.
{"formula": "RhCuAuZn", "space_group": "Pmmm", "property": "electric field gradients and quadrupole couplings", "method": {"name": "r²SCAN", "program": "dft", "known_error": "These runs use's own PAW data, which differ from the ground state's."}, "notes": ["The gradients are for atoms at rest. Vzz is the tensor's principal value of largest size. A coupling is the size of eQVzz/h, for the isotope's tabulated quadrupole moment Q (Stone, IAEA, INDC(NDS)-0833, 2021).", "Spin–orbit coupling is left out, which can move the gradients at and beside Au. In our tests it moved some heavy elements' by next to nothing, and Bi's in Bi₂Se₃ by over half."], "caution": "Some of these results are doubtful; see the notes after them.", "values": {"sites": {"Rh": {"Vzz_1e21_V_per_m2": -3.01, "asymmetry": 0.58}, "Cu": {"Vzz_1e21_V_per_m2": 2.34, "asymmetry": 0.33, "isotope": "63Cu", "quadrupole_coupling_size_MHz": 12.5, "highest_NQR_line_MHz": 6.34}, "Au": {"Vzz_1e21_V_per_m2": 20.8, "asymmetry": 0.29, "Vzz_axis": "along a", "isotope": "197Au", "quadrupole_coupling_size_MHz": 276, "highest_NQR_line_MHz": 140}, "Zn": {"Vzz_1e21_V_per_m2": 3.19, "asymmetry": 0.21, "isotope": "67Zn", "quadrupole_coupling_size_MHz": 9.41, "highest_NQR_line_MHz": 2.8}}}, "structure": {"cell": {"a": 3.489, "b": 3.906, "c": 4.095}, "sites": [["Rh", "1a", 0, 0, 0], ["Cu", "1d", 0.5, 0, 0.5], ["Au", "1g", 0, 0.5, 0.5], ["Zn", "1f", 0.5, 0.5, 0]], "relaxed_in": "r²SCAN", "starting_structure": "a calculated one from the Alexandria database"}, "ground_state": {"method": "r²SCAN", "program": "dft", "energy_above_hull_meV_per_atom": 37, "magnetic_order": "none"}, "notes_on_the_results": {"notes": ["By Löwdin's projections in the DFT code, Au's d orbitals hold 9.73 electrons, and dxy + dx²−y² − (dxz + dyz)/2 − dz² is −0.04, with z along the axis of Vzz. These counts move charge from anions to cations, so they compare only between sites with like neighbours, and to about 0.03 electron. A positive imbalance makes Vzz more positive, but uneven p orbitals, which aren't counted, often outweigh it.", "The gradient at Au is less sure than the known error says. Those of linear gold(I) were 11 to 38% too small, and those of square-planar gold(III) up to 1.9 mm/s off, most of all where the measured one is near zero.", "At Rh, Cu and Zn, a coarser mesh of k-points may change the gradient by up to a quarter, or by 0.04 × 10²¹ V/m² where it is small."]}, "run_times": {"this_property": ["r²SCAN single point with electric field gradients (4 atoms, 17,480 k-points): 2.6 min on 4 vCPUs (Intel Xeon).", "r²SCAN single point with electric field gradients on a coarser k-mesh as a check (4 atoms, 6,720 k-points): 29 s on 4 vCPUs (Intel Xeon).", "r²SCAN single point (4 atoms, 3,696 k-points): 42 s on 4 vCPUs (AMD EPYC).", "Together these used 15 vCPU-minutes."]}}